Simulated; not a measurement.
{"formula": "Ti6MnRh5", "space_group": "Cmmm", "property": "relaxed structure and formation energy", "method": {"name": "r²SCAN", "program": "dft", "known_error": "On magnetic metals in our tests, it missed measured formation enthalpies by 0.08 eV per atom and volumes by 2% on average. Its competing phases and elements may have used any of our builds. Put on one zero, their energies agreed within 0.13 meV per atom in nine of ten, but about one magnetic run in fifty ended in another state."}, "notes": ["A learned potential took the relaxation's first steps, and DFT finished it. No distortion of lower symmetry was looked for, except any that an order of spins or orbitals brings, so the crystal may be unstable against one.", "The hull is built from a list of measured and predicted phases of these elements, in the same method. Most of those were relaxed by a learned potential and then loosely by DFT, which in a few left the potential's cell as it was.", "In our tests the cohesive energies of 22 transition metals missed by 0.4 eV per atom on average, and a compound carries its elements' errors in proportion.", "The states at the Fermi level are averaged over about 0.1 eV.", "A label such as Ti1 counts that element's sites, in the structure's order.", "The formation energy is relative to ω-Ti (lower in r²SCAN than its usual form), antiferromagnetic δ-Mn (lower in r²SCAN than its usual form) and fcc Rh.", "Our list of phases has no other structure of this formula, so none was compared."], "caution": "Some of these results are doubtful; see the notes after them.", "values": {"formation_energy_eV_per_atom": -0.699, "energy_above_hull_meV_per_atom": 38, "cohesive_energy_eV_per_atom": 5.58, "band_gap_eV": 0.0, "states_at_fermi_level_per_eV_per_atom": 0.99, "unenhanced_sommerfeld_coefficient_mJ_per_K2_per_mol_of_atoms": 2.33, "density_g_per_cm3": 8.21, "volume_Å3_per_atom": 14.43, "magnetic_order": "ferromagnetic", "kind_of_order_is_decided_in_this_method": false, "net_moment_μB_per_formula_unit": 0.38, "dimensions_of_bonding": 3, "is_polar": false, "nearest_neighbours_Å": {"Ti–Mn": 2.61, "Ti–Rh": 2.63}, "neighbours": {"Ti1": "2 Mn at 2.62 Å, 6 Rh (2 at 2.63 and 4 at 2.70 Å) and 6 Ti (4 at 2.98, 1 at 3.05 and 1 at 3.32 Å)", "Ti2": "1 Mn at 2.61 Å, 7 Rh (3 at 2.64, 3 at 2.67 and 1 at 2.71 Å) and 6 Ti at 2.98 to 3.23 Å", "Mn": "8 Ti (4 at 2.61 and 4 at 2.62 Å) and 4 Rh at 3.02 Å", "Rh1": "8 Ti (4 at 2.64 and 4 at 2.70 Å) and 4 Rh at 3.01 Å", "Rh2": "8 Ti (2 at 2.63, 4 at 2.64 and 2 at 2.67 Å), 2 Rh at 2.99 Å and 2 Mn at 3.02 Å", "Rh3": "8 Ti (4 at 2.67, 2 at 2.70 and 2 at 2.71 Å) and 4 Rh at 3.01 Å"}, "lowest_mixture_of_other_formulas": [{"formula": "TiRh", "space_group": "Cmcm", "share_of_atoms": 0.667, "formation_energy_eV_per_atom": -0.814, "structure_is_by_analogy": true}, {"formula": "Ti2MnRh", "space_group": "P4/mmm", "share_of_atoms": 0.333, "formation_energy_eV_per_atom": -0.583, "structure_is_from": "OQMD"}], "energy_above_that_mixture_meV_per_atom": 38}, "structure": {"cell": {"a": 4.257, "b": 12.779, "c": 6.368}, "sites": [["Ti", "4k", 0, 0, 0.2396], ["Ti", "8n", 0, 0.3371, 0.2461], ["Mn", "2b", 0.5, 0, 0], ["Rh", "2c", 0.5, 0, 0.5], ["Rh", "4i", 0, 0.1679, 0], ["Rh", "4j", 0, 0.1668, 0.5]], "relaxed_in": "r²SCAN", "before_relaxation": {"source": "a calculated one from the Alexandria database", "space_group": "Cmmm", "cell": {"a": 4.3, "b": 12.886, "c": 6.356}, "sites": [["Ti", "4k", 0, 0, 0.2396], ["Ti", "8n", 0, 0.3379, 0.2456], ["Mn", "2b", 0.5, 0, 0], ["Rh", "2c", 0.5, 0, 0.5], ["Rh", "4i", 0, 0.1682, 0], ["Rh", "4j", 0, 0.1669, 0.5]]}}, "notes_on_the_results": {"notes": ["The magnetic order is undecided, since the lowest states are too close to rank with confidence. DFT often gives a metal weak moments that the real one lacks, so this one's may not be real."]}, "run_times": {"relaxation_and_ground_state": ["The learned potential PET-OMat, first guess at the structure, which DFT may not use (12 atoms): 10 s on 4 vCPUs (AMD EPYC).", "r²SCAN single point, 3 runs (12 atoms): from 17 s (192 k-points, light settings) to 33 s (192 k-points, spin-polarised, light settings) on 4 vCPUs (Intel Xeon), summing to 82 s.", "r²SCAN single point, 9 runs (spin-polarised): from 22 s (24 atoms, 80 k-points, light settings) to 75 s (24 atoms, 240 k-points) on 16 vCPUs (AMD EPYC), summing to 5.0 min.", "r²SCAN relaxation, 5 runs (spin-polarised): from 34 s (12 atoms, 192 k-points, 7 steps) to 76 s (24 atoms, 252 k-points, 4 steps) on 16 vCPUs (AMD EPYC), summing to 3.7 min.", "r²SCAN single point, 4 runs (24 atoms, 96 k-points, spin-polarised, light settings): 48 to 86 s each on 16 vCPUs, summing to 4.4 min.", "r²SCAN single point, 2 runs (12 atoms, spin-polarised, light settings): 69 s (160 k-points) and 81 s (192 k-points) on 4 vCPUs (Intel Xeon).", "r²SCAN single point with band energies (12 atoms, 480 k-points, bands at 220 k-points, spin-polarised): 42 s on 16 vCPUs (AMD EPYC).", "Together these used 4.0 vCPU-hours."]}}